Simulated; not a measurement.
{"series": "Core levels after adsorption of the compounds MF3 on bare AlN(10-10)", "what_changes": "the central atom M", "about": "These values are gathered from the members' own records, and the series may have further members that aren't given here. A pair of members is compared in the methods that have both. The methods disagree on it if two put it in opposite orders, each by more than any stated margin, and it's otherwise too close to tell if one is within that margin. Signs are counted likewise. A percentage is null where the mean size is within the margin. Agreement between methods doesn't show that they're right.", "quantities": [{"quantity": "shift from the substrate's own line, of a surface atom that the species has changed, in eV", "methods_and_checks": ["Plane-wave PAW DFT in VASP 6.6.1, as the difference of total energies with and without a core hole, corrected on a surface for the hole's periodic images. Each functional takes the same structure, which r²SCAN+rVV10 in our DFT code relaxed, mostly from a learned potential's proposal. Each element's binding energies are tied to one measured line, so the functionals' agreement on their size shows little, and it's their changes between members that test them. The runs have a frozen core, and on our test molecules r²SCAN's 2p shifts of Al, Si, P and S were on average 6 to 7% larger than all-electron PySCF's, by up to 0.6 eV, and some metals' were off by as large a share or more. A small shift whose initial- and final-state parts nearly cancel can be off by a larger one. A member with unlike atoms of an element gives the sort that its note names. Unless the quantity names an element, that atom can be of another element from one member to the next, as the one that binds comes first. Outside metals each face has its own zero, its vacuum level, so a change of binding energy between faces includes that of their potentials, and spectra wouldn't show it as it stands. Members can differ in their site and coverage, and their own records have the known errors."], "members": [{"member": "BF3", "note": "1s of surface N bonded to 3 Al, and to B of the species; its sort is unchecked against measurements", "r²SCAN": 0.81, "HSE06": 0.85, "PBEsol": 0.77}, {"member": "NF3", "note": "2p3/2 of surface Al bonded to 3 N, and to N of the species; its sort is unchecked against measurements", "r²SCAN": 0.79, "HSE06": 0.85, "PBEsol": 0.74}], "agreement": {"margin": 0.1, "all methods": {"on_each_member's_sign": {"agree": 2, "disagree": 0}, "on_each_pair's_order": {"agree": 0, "disagree": 0, "too_close_to_tell": 1}}, "HSE06 against r²SCAN": {"on_each_member's_sign": {"agree": 2, "disagree": 0}, "on_each_pair's_order": {"agree": 0, "disagree": 0, "too_close_to_tell": 1}, "mean_difference": 0.05, "mean_absolute_difference_as_percent_of_the_mean_size": 6.2, "mean_absolute_difference_in_changes_between_members_as_percent_of_their_mean_size": null}, "PBEsol against r²SCAN": {"on_each_member's_sign": {"agree": 2, "disagree": 0}, "on_each_pair's_order": {"agree": 0, "disagree": 0, "too_close_to_tell": 1}, "mean_difference": -0.045, "mean_absolute_difference_as_percent_of_the_mean_size": 5.6, "mean_absolute_difference_in_changes_between_members_as_percent_of_their_mean_size": null}}}]}